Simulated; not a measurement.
{"material": "amorphous HfO₂ on GaSb", "family": "amorphous insulators on silicon, germanium and other cubic channels", "design": {"channel": "GaSb", "host": "Hf", "guest": null, "share": 0.3, "nitrogen": 0}, "what": "one periodic stack of amorphous HfO₂ and GaSb(001), with two interfaces", "formula": "Ga48Hf50O112Sb40", "method": "A stack is periodic, with two abrupt interfaces on GaSb(001), and has no native oxide, interlayer, hydrogen or fixed charge. Both of the channel's faces end in Ga. The insulator has just enough extra anions to take the electrons of the faces' cut bonds. The insulator was melted and quenched between the faces by the learned potential PET-MAD, with every mass set to 25 u, under restraints that keep the channel whole, its back bonds free of anions, the anions apart and the film unpolarised. Then r²SCAN relaxed it for up to about eight steps at one k-point, with the channel's inner planes held, and lined up the two sides by the potentials at their atoms. The insulator's edges are medians over 6 cells of the glass alone, which PET-MAD quenched and r²SCAN relaxed. They are from PBE0 with 1/ε∞ of exact exchange, in one snapshot of PET-MAD's zero-point and 300 K vibrations. The channel's edges are HSE06's at r²SCAN's lattice, with the valence edge raised as spin–orbit coupling raises r²SCAN's. The code is our DFT code, but for the channel's lattice and spin–orbit shift and the glass's ε∞, which are VASP's.", "check_against_measurements": {"summary": "This method failed its check, against internal photoemission from one group on 12 channels and photoemission from seven groups on silicon. Between channels, a change in the insulator's conduction edge over the channel's valence edge was 0.68 eV off (root mean square), where 0.5 was allowed and predicting no change gives 0.70. A change of insulator was 0.69 eV off for electrons, against 0.64, and 0.87 for holes, against 0.92. Without silica, both were about twice as far off as predicting no change. Against internal photoemission, the conduction edges of insulators other than silica lay 0.5 eV too low on silicon, on average, and 0.5 eV too high on germanium. Barriers for holes were 0.7 eV too high on average, and Al₂O₃'s and HfO₂'s on silicon 0.9 to 2.3 eV too high. Nine of the alloy channels weren't compared, SiGe among them. The channel's gap, which the barrier for electrons subtracts, is unchecked, as are the density, the permittivity and the bonds.", "properties": {}}, "caveats": ["The potential feels no long-range field, and it sets where the ions near the interface end up, and so the interface's dipole. Melting eight pairs again in r²SCAN moved their mean barriers by up to 0.7 eV, and the standard errors leave that out.", "A stack has a gap if r²SCAN gives it over 0.3 eV at its one k-point. The others are averaged in, and the mean is unsound if they are the majority.", "By our own rule, a cell is partly crystallised if its cations' strongest Bragg peak is over half a perfect crystal's. Glassy ones have 0.15 to 0.4 of it, and some lie between.", "The hybrid's gaps of these glasses can miss those of real films by about 2 eV either way. Silica's is 9.9 eV against a measured 8.9 (Afanas'ev and Stesmans, 2000)."], "this_stack": {"electron_barrier_ev": 2.403, "hole_barrier_ev": 3.314, "r2scan_gap_at_one_k_point_ev": 1.073}, "mean_of_all_stacks": {"electron_barrier_ev": 2.408, "hole_barrier_ev": 3.308, "percent_with_a_gap": 100.0}, "partly_crystallised": false, "strongest_bragg_peak_of_the_cations": 0.228, "mean_atom_of_the_channel_faces": {"bonds_to_insulator_anions": 1.938, "bonds_to_insulator_cations": 0.0, "bonds_along_the_face": 0.0, "share_with_under_four_bonds": 0.125}, "largest_force_left_ev_angstrom": 0.037, "quench_ps": 13.8, "structure_from_learned_potential": {"lattice_angstrom": [[12.272, 0.0, 0.0], [0.0, 12.272, 0.0], [0.0, 0.0, 31.888]], "sites_fractional": [["Ga", 0.9838, 0.9944, 0.4598], ["Ga", 0.2305, 0.2295, 0.4743], ["Ga", 0.0251, 0.5162, 0.4854], ["Ga", 0.2111, 0.734, 0.4932], ["Ga", 0.5318, 0.9795, 0.4748], ["Ga", 0.6647, 0.2353, 0.4891], ["Ga", 0.4994, 0.554, 0.4904], ["Ga", 0.7771, 0.7753, 0.4739], ["Sb", 0.126, 0.3796, 0.4327], ["Sb", 0.3802, 0.1113, 0.4364], ["Sb", 0.1323, 0.8659, 0.4309], ["Sb", 0.3599, 0.638, 0.4375], ["Sb", 0.6021, 0.3926, 0.4392], ["Sb", 0.8567, 0.1498, 0.4347], ["Sb", 0.6351, 0.8627, 0.422], ["Sb", 0.8805, 0.6163, 0.4352], ["Ga", 0.9956, 0.2496, 0.3853], ["Ga", 0.2519, 0.9977, 0.3847], ["Ga", 0.9988, 0.7459, 0.3849], ["Ga", 0.2538, 0.5043, 0.3856], ["Ga", 0.4975, 0.2506, 0.3873], ["Ga", 0.758, 0.01, 0.3837], ["Ga", 0.4902, 0.7424, 0.3839], ["Ga", 0.7478, 0.4952, 0.3876], ["Sb", 0.125, 0.125, 0.3367], ["Sb", 0.375, 0.375, 0.3367], ["Sb", 0.125, 0.625, 0.3367], ["Sb", 0.375, 0.875, 0.3367], ["Sb", 0.625, 0.125, 0.3367], ["Sb", 0.875, 0.375, 0.3367], ["Sb", 0.625, 0.625, 0.3367], ["Sb", 0.875, 0.875, 0.3367], ["Ga", 0.0, 0.0, 0.2886], ["Ga", 0.25, 0.25, 0.2886], ["Ga", 0.0, 0.5, 0.2886], ["Ga", 0.25, 0.75, 0.2886], ["Ga", 0.5, 0.0, 0.2886], ["Ga", 0.75, 0.25, 0.2886], ["Ga", 0.5, 0.5, 0.2886], ["Ga", 0.75, 0.75, 0.2886], ["Sb", 0.125, 0.375, 0.2405], ["Sb", 0.375, 0.125, 0.2405], ["Sb", 0.125, 0.875, 0.2405], ["Sb", 0.375, 0.625, 0.2405], ["Sb", 0.625, 0.375, 0.2405], ["Sb", 0.875, 0.125, 0.2405], ["Sb", 0.625, 0.875, 0.2405], ["Sb", 0.875, 0.625, 0.2405], ["Ga", 0.0, 0.25, 0.1924], ["Ga", 0.25, 0.0, 0.1924], ["Ga", 0.0, 0.75, 0.1924], ["Ga", 0.25, 0.5, 0.1924], ["Ga", 0.5, 0.25, 0.1924], ["Ga", 0.75, 0.0, 0.1924], ["Ga", 0.5, 0.75, 0.1924], ["Ga", 0.75, 0.5, 0.1924], ["Sb", 0.125, 0.125, 0.1443], ["Sb", 0.375, 0.375, 0.1443], ["Sb", 0.125, 0.625, 0.1443], ["Sb", 0.375, 0.875, 0.1443], ["Sb", 0.625, 0.125, 0.1443], ["Sb", 0.875, 0.375, 0.1443], ["Sb", 0.625, 0.625, 0.1443], ["Sb", 0.875, 0.875, 0.1443], ["Ga", 0.0028, 0.9976, 0.0936], ["Ga", 0.2458, 0.255, 0.0986], ["Ga", 0.0016, 0.505, 0.0929], ["Ga", 0.2516, 0.7472, 0.0925], ["Ga", 0.5017, 0.0002, 0.096], ["Ga", 0.7516, 0.245, 0.093], ["Ga", 0.5034, 0.4995, 0.0943], ["Ga", 0.7568, 0.745, 0.0953], ["Sb", 0.1346, 0.3783, 0.0467], ["Sb", 0.3694, 0.1314, 0.0528], ["Sb", 0.1255, 0.8751, 0.0424], ["Sb", 0.389, 0.6286, 0.0445], ["Sb", 0.624, 0.3698, 0.0444], ["Sb", 0.8826, 0.1229, 0.0432], ["Sb", 0.6365, 0.875, 0.048], ["Sb", 0.8833, 0.6351, 0.041], ["Ga", 0.9961, 0.2713, 0.9985], ["Ga", 0.2355, 0.0289, 0.0011], ["Ga", 0.9829, 0.7849, 0.9861], ["Ga", 0.2882, 0.4727, 0.9999], ["Ga", 0.4675, 0.2652, 0.9992], ["Ga", 0.7793, 0.9715, 0.9961], ["Ga", 0.5422, 0.7349, 0.9966], ["Ga", 0.7745, 0.4796, 0.0018], ["O", 0.0668, 0.5397, 0.6986], ["O", 0.2627, 0.6448, 0.6872], ["O", 0.1833, 0.1299, 0.7652], ["Hf", 0.2304, 0.0031, 0.6559], ["Hf", 0.1956, 0.5239, 0.6502], ["Hf", 0.5319, 0.0421, 0.8378], ["O", 0.109, 0.7875, 0.8518], ["O", 0.9217, 0.3915, 0.6566], ["O", 0.3751, 0.9313, 0.6282], ["O", 0.7654, 0.2967, 0.7293], ["Hf", 0.936, 0.306, 0.7074], ["Hf", 0.7346, 0.8307, 0.6442], ["O", 0.904, 0.1622, 0.6744], ["Hf", 0.3184, 0.787, 0.5964], ["O", 0.1945, 0.838, 0.6381], ["O", 0.7332, 0.8184, 0.706], ["O", 0.3415, 0.4349, 0.6306], ["O", 0.9077, 0.6395, 0.7401], ["O", 0.7779, 0.39, 0.5892], ["O", 0.5956, 0.7793, 0.755], ["Hf", 0.9016, 0.9015, 0.5422], ["O", 0.8918, 0.5646, 0.6066], ["O", 0.4013, 0.1107, 0.8059], ["Hf", 0.227, 0.8844, 0.8655], ["Hf", 0.2043, 0.2902, 0.7514], ["Hf", 0.4648, 0.258, 0.7855], ["O", 0.9347, 0.1551, 0.759], ["O", 0.1192, 0.389, 0.799], ["Hf", 0.0295, 0.6467, 0.8823], ["O", 0.3623, 0.8962, 0.8228], ["O", 0.5042, 0.2516, 0.6395], ["O", 0.6032, 0.1212, 0.784], ["Hf", 0.7738, 0.0975, 0.9074], ["O", 0.2638, 0.8022, 0.54], ["Hf", 0.0424, 0.5482, 0.7657], ["O", 0.4681, 0.975, 0.8919], ["Hf", 0.6195, 0.5505, 0.9217], ["O", 0.1052, 0.7336, 0.7644], ["O", 0.4689, 0.9483, 0.7567], ["O", 0.0219, 0.0076, 0.5168], ["O", 0.5896, 0.3663, 0.8019], ["O", 0.7613, 0.4869, 0.9425], ["O", 0.1106, 0.6278, 0.5125], ["Hf", 0.1871, 0.7751, 0.7149], ["Hf", 0.4237, 0.5379, 0.5901], ["O", 0.9992, 0.9409, 0.7568], ["O", 0.8052, 0.0328, 0.5569], ["O", 0.6846, 0.0403, 0.9558], ["O", 0.591, 0.6596, 0.5105], ["O", 0.6562, 0.9073, 0.5962], ["Hf", 0.6359, 0.0498, 0.5573], ["Hf", 0.0802, 0.1094, 0.5616], ["O", 0.3393, 0.1204, 0.6666], ["O", 0.5847, 0.9753, 0.6763], ["O", 0.4775, 0.1802, 0.9485], ["Hf", 0.583, 0.5452, 0.8122], ["Hf", 0.8976, 0.3988, 0.9238], ["O", 0.1625, 0.1977, 0.5214], ["O", 0.9928, 0.6232, 0.8188], ["Hf", 0.9874, 0.8027, 0.8021], ["O", 0.9993, 0.7814, 0.5672], ["O", 0.3719, 0.3639, 0.9712], ["O", 0.3248, 0.7687, 0.8934], ["O", 0.2138, 0.551, 0.771], ["O", 0.0303, 0.7778, 0.6908], ["O", 0.6386, 0.2418, 0.5454], ["Hf", 0.7495, 0.6901, 0.7506], ["Hf", 0.4587, 0.794, 0.7878], ["O", 0.902, 0.7629, 0.8671], ["Hf", 0.9428, 0.6344, 0.6752], ["O", 0.2382, 0.56, 0.9576], ["O", 0.554, 0.3883, 0.9147], ["O", 0.8234, 0.8102, 0.7894], ["O", 0.9419, 0.4079, 0.7606], ["O", 0.0353, 0.7708, 0.9307], ["O", 0.7907, 0.9395, 0.8829], ["O", 0.969, 0.477, 0.5371], ["O", 0.5525, 0.9128, 0.5267], ["O", 0.1896, 0.0621, 0.6], ["O", 0.6518, 0.1227, 0.8666], ["Hf", 0.499, 0.7841, 0.8903], ["Hf", 0.3062, 0.0082, 0.7731], ["O", 0.772, 0.2691, 0.9061], ["Hf", 0.9252, 0.0207, 0.7095], ["O", 0.4691, 0.6268, 0.9147], ["Hf", 0.0277, 0.8471, 0.6319], ["O", 0.5229, 0.8352, 0.951], ["O", 0.6296, 0.0878, 0.4921], ["O", 0.4962, 0.0854, 0.5822], ["O", 0.1822, 0.9665, 0.8112], ["Hf", 0.959, 0.911, 0.9001], ["O", 0.7053, 0.6605, 0.8123], ["O", 0.7032, 0.152, 0.6145], ["O", 0.2781, 0.6255, 0.6042], ["O", 0.1403, 0.1167, 0.9729], ["O", 0.5928, 0.8833, 0.8358], ["O", 0.477, 0.4763, 0.7027], ["O", 0.8893, 0.8823, 0.4782], ["O", 0.6513, 0.5471, 0.7528], ["Hf", 0.3937, 0.2995, 0.9086], ["Hf", 0.7453, 0.7958, 0.8494], ["O", 0.6535, 0.7128, 0.8927], ["O", 0.4155, 0.5165, 0.7915], ["O", 0.6768, 0.4022, 0.6597], ["O", 0.5392, 0.2854, 0.7259], ["O", 0.0162, 0.2801, 0.9386], ["O", 0.8022, 0.2527, 0.8199], ["O", 0.9656, 0.216, 0.5869], ["O", 0.13, 0.9846, 0.8984], ["Hf", 0.2637, 0.4669, 0.8232], ["O", 0.0925, 0.2816, 0.7081], ["Hf", 0.3502, 0.56, 0.7345], ["O", 0.9769, 0.5408, 0.9221], ["O", 0.9736, 0.9505, 0.8362], ["O", 0.7741, 0.5994, 0.6799], ["Hf", 0.6075, 0.7699, 0.5562], ["O", 0.9317, 0.4066, 0.862], ["O", 0.884, 0.8925, 0.9648], ["O", 0.4642, 0.7105, 0.5851], ["O", 0.9376, 0.0763, 0.9129], ["O", 0.6199, 0.6174, 0.9788], ["O", 0.1833, 0.5773, 0.8651], ["O", 0.8804, 0.7676, 0.6363], ["O", 0.7673, 0.7942, 0.5322], ["O", 0.5768, 0.4771, 0.5973], ["O", 0.2513, 0.9285, 0.7186], ["O", 0.0752, 0.6605, 0.63], ["Hf", 0.8561, 0.0982, 0.6171], ["Hf", 0.495, 0.0098, 0.9509], ["Hf", 0.0485, 0.0621, 0.7997], ["Hf", 0.6404, 0.4078, 0.7193], ["O", 0.3474, 0.4487, 0.8802], ["Hf", 0.1078, 0.1525, 0.9147], ["O", 0.9785, 0.9841, 0.5941], ["O", 0.6647, 0.4857, 0.8612], ["O", 0.4901, 0.684, 0.8332], ["Hf", 0.408, 0.3328, 0.6824], ["Hf", 0.6258, 0.937, 0.733], ["O", 0.835, 0.9684, 0.6563], ["O", 0.0422, 0.186, 0.8416], ["Hf", 0.4761, 0.0647, 0.6413], ["Hf", 0.9591, 0.3151, 0.8168], ["O", 0.35, 0.9825, 0.9685], ["O", 0.3518, 0.726, 0.7498], ["Hf", 0.7543, 0.1757, 0.7695], ["O", 0.0608, 0.9881, 0.6709], ["O", 0.3188, 0.3238, 0.803], ["O", 0.6786, 0.6936, 0.6089], ["Hf", 0.0296, 0.614, 0.5729], ["O", 0.0938, 0.466, 0.6032], ["O", 0.7672, 0.0272, 0.7388], ["O", 0.2667, 0.4245, 0.7053], ["O", 0.4121, 0.4988, 0.532], ["Hf", 0.7296, 0.5371, 0.6239], ["Hf", 0.3081, 0.5989, 0.9071], ["O", 0.8869, 0.377, 0.9896], ["Hf", 0.6415, 0.316, 0.8676], ["O", 0.3526, 0.243, 0.7326], ["Hf", 0.942, 0.387, 0.5952], ["Hf", 0.6341, 0.3058, 0.6042], ["O", 0.4872, 0.2453, 0.8572], ["O", 0.252, 0.223, 0.9005]]}, "structure_after_r2scan": {"lattice_angstrom": [[12.272, 0.0, 0.0], [0.0, 12.272, 0.0], [0.0, 0.0, 31.888]], "sites_fractional": [["Ga", 0.9804, 0.995, 0.4621], ["Ga", 0.2268, 0.229, 0.4775], ["Ga", 0.0218, 0.5157, 0.487], ["Ga", 0.2063, 0.7351, 0.4954], ["Ga", 0.5275, 0.9804, 0.4757], ["Ga", 0.6653, 0.2337, 0.4906], ["Ga", 0.4935, 0.5498, 0.4919], ["Ga", 0.7765, 0.7756, 0.4751], ["Sb", 0.1251, 0.3794, 0.4347], ["Sb", 0.3763, 0.1118, 0.4383], ["Sb", 0.1287, 0.868, 0.4329], ["Sb", 0.357, 0.6393, 0.4392], ["Sb", 0.6012, 0.3918, 0.4411], ["Sb", 0.855, 0.1499, 0.436], ["Sb", 0.6335, 0.8631, 0.4236], ["Sb", 0.8797, 0.6172, 0.4363], ["Ga", 0.9954, 0.2499, 0.3858], ["Ga", 0.2511, 0.997, 0.3851], ["Ga", 0.9983, 0.7456, 0.3854], ["Ga", 0.2537, 0.5042, 0.3862], ["Ga", 0.4965, 0.2507, 0.3881], ["Ga", 0.7563, 0.009, 0.3841], ["Ga", 0.4894, 0.7421, 0.3844], ["Ga", 0.7469, 0.4947, 0.3881], ["Sb", 0.125, 0.125, 0.3367], ["Sb", 0.375, 0.375, 0.3367], ["Sb", 0.125, 0.625, 0.3367], ["Sb", 0.375, 0.875, 0.3367], ["Sb", 0.625, 0.125, 0.3367], ["Sb", 0.875, 0.375, 0.3367], ["Sb", 0.625, 0.625, 0.3367], ["Sb", 0.875, 0.875, 0.3367], ["Ga", 0.0, 0.0, 0.2886], ["Ga", 0.25, 0.25, 0.2886], ["Ga", 0.0, 0.5, 0.2886], ["Ga", 0.25, 0.75, 0.2886], ["Ga", 0.5, 0.0, 0.2886], ["Ga", 0.75, 0.25, 0.2886], ["Ga", 0.5, 0.5, 0.2886], ["Ga", 0.75, 0.75, 0.2886], ["Sb", 0.125, 0.375, 0.2405], ["Sb", 0.375, 0.125, 0.2405], ["Sb", 0.125, 0.875, 0.2405], ["Sb", 0.375, 0.625, 0.2405], ["Sb", 0.625, 0.375, 0.2405], ["Sb", 0.875, 0.125, 0.2405], ["Sb", 0.625, 0.875, 0.2405], ["Sb", 0.875, 0.625, 0.2405], ["Ga", 0.0, 0.25, 0.1924], ["Ga", 0.25, 0.0, 0.1924], ["Ga", 0.0, 0.75, 0.1924], ["Ga", 0.25, 0.5, 0.1924], ["Ga", 0.5, 0.25, 0.1924], ["Ga", 0.75, 0.0, 0.1924], ["Ga", 0.5, 0.75, 0.1924], ["Ga", 0.75, 0.5, 0.1924], ["Sb", 0.125, 0.125, 0.1443], ["Sb", 0.375, 0.375, 0.1443], ["Sb", 0.125, 0.625, 0.1443], ["Sb", 0.375, 0.875, 0.1443], ["Sb", 0.625, 0.125, 0.1443], ["Sb", 0.875, 0.375, 0.1443], ["Sb", 0.625, 0.625, 0.1443], ["Sb", 0.875, 0.875, 0.1443], ["Ga", 0.003, 0.9966, 0.0938], ["Ga", 0.2455, 0.2552, 0.0989], ["Ga", 0.0015, 0.5045, 0.0932], ["Ga", 0.2509, 0.7469, 0.0927], ["Ga", 0.5014, 0.9998, 0.096], ["Ga", 0.7496, 0.2452, 0.0931], ["Ga", 0.5033, 0.4992, 0.0946], ["Ga", 0.7566, 0.7443, 0.0961], ["Sb", 0.1304, 0.3753, 0.0472], ["Sb", 0.3688, 0.1308, 0.0535], ["Sb", 0.1232, 0.8716, 0.0428], ["Sb", 0.3864, 0.6263, 0.045], ["Sb", 0.6192, 0.3674, 0.0441], ["Sb", 0.8778, 0.1195, 0.0442], ["Sb", 0.6316, 0.8693, 0.0494], ["Sb", 0.8793, 0.6316, 0.042], ["Ga", 0.9862, 0.2704, 0.0012], ["Ga", 0.2349, 0.0257, 0.0032], ["Ga", 0.9765, 0.7792, 0.9888], ["Ga", 0.2838, 0.4704, 0.0016], ["Ga", 0.4637, 0.2625, 0.9984], ["Ga", 0.772, 0.9666, 0.9991], ["Ga", 0.5393, 0.7308, 0.9966], ["Ga", 0.7655, 0.4813, 0.0023], ["O", 0.0531, 0.533, 0.6995], ["O", 0.2466, 0.6372, 0.6908], ["O", 0.1636, 0.1302, 0.7705], ["Hf", 0.2267, 0.0071, 0.6588], ["Hf", 0.1884, 0.5208, 0.6507], ["Hf", 0.521, 0.0281, 0.8354], ["O", 0.0978, 0.7862, 0.8549], ["O", 0.9112, 0.387, 0.6572], ["O", 0.368, 0.9392, 0.6316], ["O", 0.75, 0.2949, 0.7313], ["Hf", 0.9191, 0.3073, 0.7093], ["Hf", 0.7322, 0.8228, 0.6444], ["O", 0.8948, 0.1597, 0.6787], ["Hf", 0.3162, 0.7882, 0.5993], ["O", 0.1953, 0.8376, 0.6437], ["O", 0.725, 0.8184, 0.7063], ["O", 0.3319, 0.4345, 0.6325], ["O", 0.9027, 0.6427, 0.7415], ["O", 0.7706, 0.3925, 0.5909], ["O", 0.5867, 0.7756, 0.7554], ["Hf", 0.8971, 0.9014, 0.5447], ["O", 0.8871, 0.5648, 0.6099], ["O", 0.3862, 0.1091, 0.8119], ["Hf", 0.2172, 0.8805, 0.8683], ["Hf", 0.1901, 0.2892, 0.7549], ["Hf", 0.453, 0.2528, 0.7857], ["O", 0.9175, 0.1613, 0.7669], ["O", 0.1032, 0.3833, 0.803], ["Hf", 0.0201, 0.6421, 0.8837], ["O", 0.3424, 0.8868, 0.8211], ["O", 0.494, 0.2536, 0.6382], ["O", 0.5892, 0.1373, 0.7898], ["Hf", 0.7614, 0.0865, 0.9099], ["O", 0.2577, 0.8003, 0.5437], ["Hf", 0.027, 0.5418, 0.7662], ["O", 0.4503, 0.9683, 0.8905], ["Hf", 0.6108, 0.5433, 0.9224], ["O", 0.1052, 0.7464, 0.767], ["O", 0.483, 0.954, 0.7699], ["O", 0.0161, 0.008, 0.5198], ["O", 0.5702, 0.3749, 0.7901], ["O", 0.7564, 0.4848, 0.9426], ["O", 0.1073, 0.6266, 0.5149], ["Hf", 0.1858, 0.7776, 0.7167], ["Hf", 0.4174, 0.5378, 0.5923], ["O", 0.9857, 0.9434, 0.76], ["O", 0.7995, 0.0328, 0.5602], ["O", 0.6733, 0.0334, 0.959], ["O", 0.5839, 0.6546, 0.5138], ["O", 0.6519, 0.9051, 0.5988], ["Hf", 0.6314, 0.0476, 0.5582], ["Hf", 0.0729, 0.1099, 0.564], ["O", 0.3296, 0.1359, 0.666], ["O", 0.5665, 0.9862, 0.6808], ["O", 0.4694, 0.1763, 0.9481], ["Hf", 0.5712, 0.5414, 0.8104], ["Hf", 0.8923, 0.3952, 0.9263], ["O", 0.1584, 0.1976, 0.5248], ["O", 0.987, 0.6217, 0.8192], ["Hf", 0.9782, 0.7994, 0.8033], ["O", 0.998, 0.7824, 0.5685], ["O", 0.3648, 0.3611, 0.9726], ["O", 0.3175, 0.7647, 0.8952], ["O", 0.1969, 0.5435, 0.7719], ["O", 0.0276, 0.7767, 0.6922], ["O", 0.6366, 0.2403, 0.5473], ["Hf", 0.7389, 0.6859, 0.75], ["Hf", 0.4493, 0.7898, 0.7883], ["O", 0.8919, 0.7545, 0.8693], ["Hf", 0.9388, 0.6365, 0.6761], ["O", 0.2332, 0.5618, 0.9607], ["O", 0.5519, 0.3811, 0.9201], ["O", 0.813, 0.8051, 0.791], ["O", 0.9249, 0.4077, 0.7634], ["O", 0.025, 0.7635, 0.9332], ["O", 0.7803, 0.9293, 0.8858], ["O", 0.961, 0.4787, 0.5388], ["O", 0.5494, 0.9115, 0.5279], ["O", 0.1791, 0.0579, 0.6032], ["O", 0.6343, 0.1093, 0.8704], ["Hf", 0.4922, 0.7772, 0.8912], ["Hf", 0.2878, 0.0136, 0.7784], ["O", 0.7612, 0.2577, 0.9107], ["Hf", 0.9148, 0.0174, 0.7109], ["O", 0.461, 0.6211, 0.9173], ["Hf", 0.0294, 0.8464, 0.6331], ["O", 0.5217, 0.832, 0.9509], ["O", 0.6267, 0.087, 0.494], ["O", 0.492, 0.0836, 0.5827], ["O", 0.1686, 0.9755, 0.8182], ["Hf", 0.949, 0.9041, 0.9028], ["O", 0.698, 0.6508, 0.8122], ["O", 0.6966, 0.1547, 0.6182], ["O", 0.275, 0.6283, 0.6082], ["O", 0.138, 0.1124, 0.9753], ["O", 0.5838, 0.8704, 0.8404], ["O", 0.4583, 0.4627, 0.7066], ["O", 0.886, 0.8839, 0.4811], ["O", 0.6375, 0.5488, 0.75], ["Hf", 0.3847, 0.2978, 0.909], ["Hf", 0.7365, 0.7858, 0.8505], ["O", 0.6464, 0.7003, 0.8933], ["O", 0.3967, 0.5207, 0.7946], ["O", 0.6685, 0.404, 0.6629], ["O", 0.5203, 0.2677, 0.7222], ["O", 0.0079, 0.2746, 0.9418], ["O", 0.7774, 0.26, 0.8239], ["O", 0.9576, 0.2152, 0.59], ["O", 0.1195, 0.9777, 0.9029], ["Hf", 0.2507, 0.4656, 0.8255], ["O", 0.0734, 0.2775, 0.7135], ["Hf", 0.3351, 0.5523, 0.7362], ["O", 0.9766, 0.5327, 0.9244], ["O", 0.9613, 0.9447, 0.8392], ["O", 0.7688, 0.61, 0.6809], ["Hf", 0.6033, 0.768, 0.5568], ["O", 0.9117, 0.4042, 0.8638], ["O", 0.8762, 0.8857, 0.9687], ["O", 0.4604, 0.7118, 0.5884], ["O", 0.9254, 0.0676, 0.9173], ["O", 0.6146, 0.6102, 0.9801], ["O", 0.174, 0.577, 0.8675], ["O", 0.8804, 0.7716, 0.6367], ["O", 0.7637, 0.7931, 0.534], ["O", 0.57, 0.4787, 0.6], ["O", 0.2523, 0.9336, 0.7224], ["O", 0.0719, 0.6607, 0.6309], ["Hf", 0.8482, 0.0981, 0.6198], ["Hf", 0.4894, 0.0068, 0.9481], ["Hf", 0.0303, 0.0623, 0.8042], ["Hf", 0.6161, 0.4006, 0.7222], ["O", 0.3355, 0.446, 0.8827], ["Hf", 0.0989, 0.1464, 0.9178], ["O", 0.9708, 0.9833, 0.5975], ["O", 0.6427, 0.4737, 0.86], ["O", 0.4808, 0.6814, 0.8336], ["Hf", 0.3885, 0.3142, 0.6834], ["Hf", 0.6215, 0.934, 0.7334], ["O", 0.8247, 0.9687, 0.6595], ["O", 0.022, 0.1841, 0.8471], ["Hf", 0.4696, 0.0741, 0.6418], ["Hf", 0.9425, 0.3116, 0.8191], ["O", 0.3518, 0.9773, 0.9721], ["O", 0.3467, 0.7211, 0.7489], ["Hf", 0.741, 0.1783, 0.7725], ["O", 0.0558, 0.9866, 0.6744], ["O", 0.3073, 0.3247, 0.8045], ["O", 0.6747, 0.6907, 0.6094], ["Hf", 0.0225, 0.6146, 0.5741], ["O", 0.0858, 0.4645, 0.6048], ["O", 0.7559, 0.0269, 0.7435], ["O", 0.2524, 0.4115, 0.7074], ["O", 0.4057, 0.4985, 0.5346], ["Hf", 0.7235, 0.535, 0.6264], ["Hf", 0.2997, 0.5967, 0.9093], ["O", 0.8791, 0.3772, 0.9924], ["Hf", 0.6373, 0.307, 0.8717], ["O", 0.335, 0.2272, 0.7372], ["Hf", 0.935, 0.3864, 0.5959], ["Hf", 0.6282, 0.3071, 0.6057], ["O", 0.4808, 0.2602, 0.857], ["O", 0.2436, 0.2185, 0.9031]]}, "definitions": "The barrier for holes is the channel's valence edge less the insulator's, and that for electrons is the insulator's conduction edge less the channel's. By our own rule, the glass's valence edge passes over one filled level for every 20 anions, which in oxides usually puts it 0.2 to 0.7 eV under the highest, and with nitrogen can put it further. Its conduction edge passes over up to as many empty levels that are spread over fewer than ten atoms.", "run_times": ["r²SCAN and HSE06 on the channel's crystal in our DFT code (8 atoms): 64 s on 16 vCPUs (AMD EPYC).", "melt, quench and vibrations of the glass with PET-MAD, 6 runs (99 atoms): 858 to 1,550 s each on 4 vCPUs (AMD EPYC, Intel Xeon).", "r²SCAN relaxation of the glass in our DFT code, 6 runs (99 atoms): 121 to 575 s each on 16 vCPUs (AMD EPYC, Intel Xeon).", "levels of the glass in our DFT code, once with HSE06 and twice with dielectric-dependent PBE0, 6 runs (99 atoms): 457 to 883 s each on 16 vCPUs (AMD EPYC, Intel Xeon).", "melt and quench of the insulator on the channel with PET-MAD, 10 runs (250 atoms): 523 to 1,205 s each on 16 vCPUs (AMD EPYC, Intel Xeon).", "r²SCAN relaxation of the stack in our DFT code, 10 runs (250 atoms): 425 to 1,038 s each on 16 vCPUs (AMD EPYC, Intel Xeon)."]}